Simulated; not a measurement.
{"formula": "Cs3Tl3VI8", "space_group": "R-3m", "property": "relaxed structure and formation energy", "method": {"name": "r²SCAN+U+rVV10 (U = 1 eV on V)", "program": "our DFT code", "known_error": "On oxides and halides with a U in our tests, it missed measured formation enthalpies by 0.03 eV per atom and volumes by 2% on average. Its competing phases and elements may have used any of our builds. Put on one zero, their energies agreed within 0.13 meV per atom in nine of ten, but about one magnetic run in fifty ended in another state."}, "notes": ["A learned potential took the relaxation's first steps, and DFT finished it. No distortion of lower symmetry was looked for, except any that an order of spins or orbitals brings, so the crystal may be unstable against one.", "The values with spin–orbit coupling rest on a further run, with no atom moved and the spins started along c. All the others leave it out. In our tests on six compounds, our DFT code and VASP differed by 0.01 eV per atom on average in the coupling's effect on the formation energy.", "The hull is built from a list of measured and predicted phases of these elements, in the same method. Most of those were relaxed by a learned potential and then loosely by DFT, which in a few left the potential's cell as it was.", "The energies of the metals with a U, and of O₂, F₂ and Cl₂, each have a shift that is fitted to measured formation enthalpies.", "A label such as I1 counts that element's sites, in the structure's order.", "The formation energy is relative to bcc Cs, hcp Tl, V's fitted energy and solid I₂.", "Our list of phases has no other structure of this formula, so none was compared.", "Its gap is called direct or indirect in the zone of the magnetic cell, which is twice as large as the crystal's primitive cell and folds its bands.", "In our tests on five chlorides and bromides, the gap in r²SCAN with a U was up to 1.5 eV too narrow.", "With spin–orbit coupling a gap in r²SCAN+U+rVV10 is usually too narrow, so it needn't be nearer the real one than the gap without.", "r²SCAN+U+rVV10 can choose the wrong magnetic order, or give one to a crystal that really has none."], "caution": "Some of these results are doubtful; see the notes after them.", "structure": {"cell": {"a": 10.486, "c": 23.402}, "sites": [["Cs", "9d", 0.5, 0, 0.5], ["Tl", "9e", 0.5, 0, 0], ["V", "3b", 0, 0, 0.5], ["I", "6c", 0, 0, 0.2593], ["I", "18h", 0.1312, 0.8688, 0.5731]], "relaxed_in": "r²SCAN+U+rVV10 (U = 1 eV on V)", "before_relaxation": {"source": "a calculated one from the Alexandria database", "space_group": "R-3m", "cell": {"a": 10.582, "c": 24.216}, "sites": [["Cs", "9d", 0.5, 0, 0.5], ["Tl", "9e", 0.5, 0, 0], ["V", "3b", 0, 0, 0.5], ["I", "6c", 0, 0, 0.2589], ["I", "18h", 0.1284, 0.8716, 0.5711]]}}, "values": {"formation_energy_eV_per_atom": -1.092, "energy_above_hull_meV_per_atom": 82, "band_gap_eV": 2.85, "gap_is_direct": true, "least_direct_gap_eV": 2.85, "density_g_per_cm3": 4.65, "volume_Å3_per_atom": 49.52, "magnetic_order": "antiferromagnetic", "kind_of_order_is_decided_in_this_method": false, "net_moment_μB_per_formula_unit": 0.0, "formation_energy_with_spin_orbit_eV_per_atom": -1.049, "band_gap_with_spin_orbit_eV": 2.48, "dimensions_of_bonding": 3, "is_polar": false, "nearest_neighbours_Å": {"V–I": 2.93, "Tl–I": 3.49, "Cs–I": 3.72}, "neighbours": {"Cs": "6 I (2 at 3.72 and 4 at 3.80 Å) [CsI₆ octahedron, angles 66 to 114°]", "Tl": "6 I (2 at 3.49 and 4 at 3.52 Å) [TlI₆ octahedron, angles 72 to 108°]", "V": "6 I at 2.93 Å [VI₆ octahedron]", "I1": "3 Tl at 3.49 Å and 3 Cs at 3.72 Å", "I2": "1 V at 2.93 Å, 2 Tl at 3.52 Å and 2 Cs at 3.80 Å"}, "lowest_mixture_of_other_formulas": [{"formula": "TlI", "space_group": "Cmcm", "share_of_atoms": 0.4, "formation_energy_eV_per_atom": -0.724, "structure_is_from": "the Materials Project"}, {"formula": "CsVI3", "space_group": "P6_3/mmc", "share_of_atoms": 0.333, "formation_energy_eV_per_atom": -1.212, "structure_is_from": "the Materials Project"}, {"formula": "CsI", "space_group": "Pm-3m", "share_of_atoms": 0.267, "formation_energy_eV_per_atom": -1.802, "structure_is_from": "the Materials Project"}], "energy_above_that_mixture_meV_per_atom": 82}, "notes_on_the_results": {"notes": ["Through its 6 I, Tl shares edges with 4 Tl and 2 V. Through its 6 I, V shares edges with 6 Tl. That count leaves out Cs.", "The magnetic order is undecided, since the lowest states are too close to rank with confidence. The spins lie 9.9 Å or more apart and hardly couple, so they would be paramagnetic at all but the lowest temperatures.", "The gap depends on the order: in r²SCAN+U+rVV10 and on the same k-points, another state, with a net moment of 3.0 μB per formula unit, has a gap that is 0.18 eV narrower.", "Occupations of the d shells' natural orbitals, out of 1 for each spin, with U = 1 eV on V: V, majority 0.99 × 3, 0.17 × 2 and minority 0.12 × 2, 0.03 × 3.", "Its band edges weren't searched for again with spin–orbit coupling, so its gap with that may be too wide."]}, "run_times": {"relaxation_and_ground_state": ["The learned potential PET-OMat, first guess at the structure, which DFT may not use (15 atoms): 10 s on 4 vCPUs (AMD EPYC).", "Our DFT code, r²SCAN+U+rVV10 single point, 4 runs: from 20 s (15 atoms, 2×2×2 k-mesh, light settings) to 39 s (30 atoms, 4 k-points, spin-polarised, light settings) on 4 vCPUs (Intel Xeon), summing to 1.9 min.", "Our DFT code, r²SCAN+U+rVV10 single point, 2 runs (30 atoms, 4 k-points, spin-polarised, light settings): 12 to 28 s each on 16 vCPUs (Intel Xeon).", "Our DFT code, r²SCAN+U+rVV10 relaxation, 3 runs (spin-polarised): from 34 s (30 atoms, 32 k-points, 2 steps) to 45 s (15 atoms, 4×4×4 k-mesh, 2 steps) on 16 vCPUs (Intel Xeon), summing to 2.0 min.", "Our DFT code, r²SCAN+U+rVV10 single point with band energies, 4 runs (30 atoms, spin-polarised): from 27 s (4 k-points, bands at 7 k-points) to 2.3 min (32 k-points, bands at 26 k-points) on 16 vCPUs (Intel Xeon), summing to 6.1 min.", "Our DFT code, r²SCAN+U+rVV10+SOC single point with band energies (30 atoms, 4 k-points, bands at 7 k-points): 1.8 min on 16 vCPUs (Intel Xeon).", "Together these used 2.9 vCPU-hours."]}}